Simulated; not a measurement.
{"formula": "C9H11ClN4", "space_group": "P-1", "property": "electric field gradients and quadrupole couplings", "method": {"name": "r²SCAN+rVV10", "program": "dft", "known_error": "In our tests on 74 crystals, 83 quadrupole couplings of various elements lay typically 10% from the measured ones, and within 25% four times in five, though small ones can be far off."}, "notes": ["The gradients are for atoms at rest. Vzz is the tensor's principal value of largest size. A coupling is the size of eQVzz/h, for the isotope's tabulated quadrupole moment Q (Stone, IAEA, INDC(NDS)-0833, 2021). A site's number counts its element's sites in the structure's order.", "Our tests had no ²H, and no ¹⁴N in a molecule. Where water or a CH₃, NH₃ or NH₄ group turns, a measured coupling is an average, and can be far smaller.", "The remaining notes are on the crystal's structure and ground state.", "In a crystal of molecules, the gap in r²SCAN+rVV10 was typically 35 to 45% narrower than by G₀W₀ in our tests."], "structure": {"cell": {"a": 6.87, "b": 7.187, "c": 10.362, "alpha": 96.48, "beta": 106.86, "gamma": 93.19}, "sites": [["C", "2i", -0.0025, 0.2708, 0.1816], ["C", "2i", 0.1071, 0.5586, 0.7834], ["C", "2i", 0.3067, 0.8192, 0.2815], ["C", "2i", 0.3097, 0.3771, 0.1235], ["C", "2i", 0.335, 0.2873, 0.3469], ["C", "2i", 0.3479, 0.7171, 0.5057], ["C", "2i", 0.3534, 0.2005, 0.5532], ["C", "2i", 0.3679, 0.2153, 0.0385], ["C", "2i", 0.4316, 0.7801, 0.4073], ["H", "2i", 0.0386, 0.8466, 0.7689], ["H", "2i", 0.05, 0.7747, 0.928], ["H", "2i", 0.0712, 0.5234, 0.6732], ["H", "2i", 0.0595, 0.4364, 0.8242], ["H", "2i", 0.1966, 0.4552, 0.0595], ["H", "2i", 0.1828, 0.6971, 0.4836], ["H", "2i", 0.2337, 0.1192, 0.9826], ["H", "2i", 0.272, 0.5881, 0.8244], ["H", "2i", 0.4356, 0.269, 0.9652], ["H", "2i", 0.4422, 0.4759, 0.1771], ["H", "2i", 0.4785, 0.1362, 0.1035], ["N", "2i", 0.1983, 0.8498, 0.1788], ["N", "2i", 0.2192, 0.3125, 0.2237], ["N", "2i", 0.2381, 0.2332, 0.436], ["N", "2i", 0.4591, 0.6828, 0.6252], ["Cl", "2i", 0.231, 0.1274, 0.6656]], "relaxed_in": "r²SCAN+rVV10", "starting_structure": "a measured one from the Crystallography Open Database"}, "values": {"sites": {"C1": {"Vzz_1e21_V_per_m2": 3.54, "asymmetry": 0.33}, "C2": {"Vzz_1e21_V_per_m2": 0.66, "asymmetry": 0.35}, "C3": {"Vzz_1e21_V_per_m2": -3.37, "asymmetry": 0.02}, "C4": {"Vzz_1e21_V_per_m2": 3.31, "asymmetry": 0.26}, "C5": {"Vzz_1e21_V_per_m2": 1.91, "asymmetry": 0.39}, "C6": {"Vzz_1e21_V_per_m2": 3.81, "asymmetry": 0.38}, "C7": {"Vzz_1e21_V_per_m2": -3.04, "asymmetry": 0.1}, "C8": {"Vzz_1e21_V_per_m2": 0.82, "asymmetry": 0.22}, "C9": {"Vzz_1e21_V_per_m2": 1.32, "asymmetry": 0.14}, "H1": {"Vzz_1e21_V_per_m2": 2.77, "asymmetry": 0.07, "isotope": "2H", "quadrupole_coupling_size_MHz": 0.191, "highest_NQR_line_MHz": 0.147}, "H2": {"Vzz_1e21_V_per_m2": 2.6, "asymmetry": 0.08, "isotope": "2H", "quadrupole_coupling_size_MHz": 0.18, "highest_NQR_line_MHz": 0.138}, "H3": {"Vzz_1e21_V_per_m2": 2.83, "asymmetry": 0.02, "isotope": "2H", "quadrupole_coupling_size_MHz": 0.196, "highest_NQR_line_MHz": 0.148}, "H4": {"Vzz_1e21_V_per_m2": 2.77, "asymmetry": 0.02, "isotope": "2H", "quadrupole_coupling_size_MHz": 0.191, "highest_NQR_line_MHz": 0.145}, "H5": {"Vzz_1e21_V_per_m2": 2.71, "asymmetry": 0.08, "isotope": "2H", "quadrupole_coupling_size_MHz": 0.188, "highest_NQR_line_MHz": 0.144}, "H6": {"Vzz_1e21_V_per_m2": 2.72, "asymmetry": 0.06, "isotope": "2H", "quadrupole_coupling_size_MHz": 0.188, "highest_NQR_line_MHz": 0.144}, "H7": {"Vzz_1e21_V_per_m2": 2.78, "asymmetry": 0.04, "isotope": "2H", "quadrupole_coupling_size_MHz": 0.192, "highest_NQR_line_MHz": 0.146}, "H8": {"Vzz_1e21_V_per_m2": 2.89, "asymmetry": 0.04, "isotope": "2H", "quadrupole_coupling_size_MHz": 0.2, "highest_NQR_line_MHz": 0.152}, "H9": {"Vzz_1e21_V_per_m2": 2.81, "asymmetry": 0.03, "isotope": "2H", "quadrupole_coupling_size_MHz": 0.194, "highest_NQR_line_MHz": 0.147}, "H10": {"Vzz_1e21_V_per_m2": 2.73, "asymmetry": 0.07, "isotope": "2H", "quadrupole_coupling_size_MHz": 0.189, "highest_NQR_line_MHz": 0.145}, "H11": {"Vzz_1e21_V_per_m2": 2.79, "asymmetry": 0.03, "isotope": "2H", "quadrupole_coupling_size_MHz": 0.193, "highest_NQR_line_MHz": 0.146}, "N1": {"Vzz_1e21_V_per_m2": -7.76, "asymmetry": 0.33, "isotope": "14N", "quadrupole_coupling_size_MHz": 3.84, "highest_NQR_line_MHz": 3.2}, "N2": {"Vzz_1e21_V_per_m2": -7.68, "asymmetry": 0.08, "isotope": "14N", "quadrupole_coupling_size_MHz": 3.8, "highest_NQR_line_MHz": 2.93}, "N3": {"Vzz_1e21_V_per_m2": -8.16, "asymmetry": 0.23, "isotope": "14N", "quadrupole_coupling_size_MHz": 4.03, "highest_NQR_line_MHz": 3.26}, "N4": {"Vzz_1e21_V_per_m2": -8.57, "asymmetry": 0.07, "isotope": "14N", "quadrupole_coupling_size_MHz": 4.24, "highest_NQR_line_MHz": 3.25}, "Cl": {"Vzz_1e21_V_per_m2": 34.5, "asymmetry": 0.21, "Vzz_axis": "towards a neighbouring C", "isotope": "35Cl", "quadrupole_coupling_size_MHz": 68.2, "highest_NQR_line_MHz": 34.3}}}, "ground_state": {"method": "r²SCAN+rVV10", "program": "dft", "energy_above_hull_meV_per_atom": 252, "magnetic_order": "none"}, "notes_on_the_results": {"notes": ["By Löwdin's projections, Cl's p orbital along the axis of Vzz holds 1.26 electrons, and the two across it 1.92 each on average. These counts move charge from anions to cations, so they compare only between sites with like neighbours, and to about 0.03 electron. In our tests such counts followed large changes of a gradient, but not always those of about 10%.", "The remaining notes are on the crystal's structure and ground state.", "Its volume ends 5% smaller than in the measured structure from which it began. The calculation leaves out thermal and zero-point expansion."]}, "run_times": {"this_property": ["r²SCAN+rVV10 single point with electric field gradients (50 atoms, 96 k-points): 19 s on 16 vCPUs (AMD EPYC).", "r²SCAN+rVV10 single point (50 atoms, 96 k-points): 31 s on 16 vCPUs (Intel Xeon).", "Together these used 13 vCPU-minutes."]}}